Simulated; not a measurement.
{"formula": "Ti6WFe5", "space_group": "Immm", "property": "electric field gradients and quadrupole couplings", "method": {"name": "r²SCAN", "program": "dft", "known_error": "In our tests on 74 crystals, none a known magnet or with a U, 83 quadrupole couplings lay typically 10% from the measured ones, but small ones can be far off, and in four salts with nearly degenerate d orbitals Fe's Mössbauer splittings were mostly 1.6 to 3 times too large."}, "notes": ["The gradients are for atoms at rest. Vzz is the tensor's principal value of largest size. A coupling is the size of eQVzz/h, for the isotope's tabulated quadrupole moment Q (Stone, IAEA, INDC(NDS)-0833, 2021). A site's number counts its element's sites in the structure's order.", "Spin–orbit coupling is left out, which can move the gradients at and beside W. In our tests it moved some heavy elements' by next to nothing, and Bi's in Bi₂Se₃ by over half.", "We haven't compared a gradient at W with measurement, so the known error doesn't cover it.", "The gradients are those of the magnetic state, whose order, uneven filling of the orbitals or slight distortion can give a site a gradient or an asymmetry that the structure's symmetry forbids. Where it makes a site's atoms differ, the largest is given. An NQR line leaves out the hyperfine field of that order, which would split it.", "The remaining notes are on the crystal's structure and ground state.", "r²SCAN puts the magnetic metals Cr, Fe and Co too low in energy beside many of their compounds, so one that has been made can seem unstable, most of all where that element is among its competing phases.", "r²SCAN can give a metal moments that are too large, or that the real one lacks, and can choose the wrong order."], "caution": "Some of these results are doubtful; see the notes after them.", "values": {"sites": {"Ti1": {"Vzz_1e21_V_per_m2": 0.63, "asymmetry": 0.9, "Vzz_axis": "along c", "isotope": "49Ti", "quadrupole_coupling_size_MHz": 3.79, "highest_NQR_line_MHz": 0.741}, "Ti2": {"Vzz_1e21_V_per_m2": -0.48, "asymmetry": 0.17, "Vzz_axis": "along its bonds to Fe and W", "isotope": "49Ti", "quadrupole_coupling_size_MHz": 2.87, "highest_NQR_line_MHz": 0.614}, "W": {"Vzz_1e21_V_per_m2": -1.7, "asymmetry": 0.83}, "Fe1": {"Vzz_1e21_V_per_m2": -2.63, "asymmetry": 0.05}, "Fe2": {"Vzz_1e21_V_per_m2": 0.94, "asymmetry": 0.05}, "Fe3": {"Vzz_1e21_V_per_m2": null}}}, "structure": {"cell": {"a": 4.303, "b": 6.088, "c": 12.752}, "sites": [["Ti", "4g", 0, 0.2573, 0], ["Ti", "8l", 0, 0.2458, 0.3306], ["W", "2b", 0, 0.5, 0.5], ["Fe", "2c", 0.5, 0.5, 0], ["Fe", "4i", 0, 0, 0.1656], ["Fe", "4j", 0.5, 0, 0.3317]], "relaxed_in": "r²SCAN", "starting_structure": "a guess, made by putting other elements into a known structure and scaling its cell"}, "ground_state": {"method": "r²SCAN", "program": "dft", "energy_above_hull_meV_per_atom": 78, "magnetic_order": "ferrimagnetic"}, "notes_on_the_results": {"notes": ["In 10²¹ V/m², Vzz comes out as +0.13 (asymmetry 0.51) at Fe3. That isn't given as a value, since it changes much with the k-points.", "At Ti1, a coarser mesh of k-points changes the gradient by 7%.", "At W, Fe1 and Fe2, a coarser mesh of k-points may change the gradient by up to a quarter, or by 0.04 × 10²¹ V/m² where it is small.", "Where the asymmetry is near 1, Vzz's sign and axis say little."]}, "run_times": {"this_property": ["r²SCAN single point with electric field gradients, 2 runs (12 atoms, spin-polarised): 48 s (540 k-points) and 1.8 min (1,125 k-points) on 16 vCPUs (AMD EPYC)."]}}